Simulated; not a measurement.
{"formula": "GdAu2", "space_group": "I4/mmm", "property": "optical response and colour of a metal", "method": {"name": "r²SCAN", "program": "dft", "known_error": "In our tests on 21 metals, its reflectance near 633 nm missed the measured one by 4 percentage points in the median, but by 19 to 28 in copper, TiN and AuAl₂, and in an earlier test by 38 in VN."}, "notes": ["The spectrum is that of independent particles, without local fields or spin–orbit coupling. The free electrons' damping isn't calculated, but taken as 0.1 eV. The transitions between bands are smeared by 0.1 eV, and their lifetimes, which would smooth peaks and dips, are left out.", "A reflectance is a flat surface's at normal incidence, and the colour is that of its mirror reflection in daylight. They and ε are means over polarisations. The film is free-standing and has that mean ε, and the sunlight is AM1.5G. The sphere is far smaller than the wavelength, and a value for a range is a mean over photon energy.", "r²SCAN puts the filled d bands of Au too high, so any transitions from them begin too low, in a true metal by some tenths of an eV. These are the figures of the magnetic order that is given, and can change much with that order. The plasma energy and colour can be far off if the moments are false. r²SCAN misplaces the f levels of Gd, so the transitions from or to them are unreliable.", "The lowest plasmon is taken as the first energy at which ε₁ rises through zero with an ε₂ under 2, or under 5 if that zero is sharp. The strongest peak of energy loss can lie far higher. Over 8 eV ε₁ often grazes zero, so the plasmon can be many eV wide, and another zero could have counted. Its energy hasn't been tested against measurement.", "The remaining notes are on the crystal's structure and ground state.", "r²SCAN can choose the wrong magnetic order in a metal."], "caution": "The crystal's structure or ground state is in some doubt; see the notes after the results.", "structure": {"cell": {"a": 3.763, "c": 9.075}, "sites": [["Gd", "2a", 0, 0, 0], ["Au", "4e", 0, 0, 0.3343]], "relaxed_in": "r²SCAN", "starting_structure": "a calculated one from the Materials Project"}, "values": {"unscreened_plasma_energy_of_free_electrons_eV": 4.64, "polarisation_of_plasmon_and_onset": "along c", "lowest_plasmon_eV": 11.78, "interband_onset_eV": null, "reflectance_percent": {"450 nm": 48, "550 nm": 48, "633 nm": 47, "650 nm": 48}, "permittivity_at_633_nm": {"ε1": 1.2, "ε2": 15}, "interband_ε2": {"0.5 eV": 20, "0.75 eV": 14, "1 eV": 15, "1.25 eV": 21, "1.5 eV": 23, "2 eV": 14, "3 eV": 11, "5 eV": 8.8}, "colour_CIELAB": {"L*": 74, "a*": 1, "b*": -1, "C*": 1}, "sunlight_absorbed_by_an_opaque_piece_percent": 47, "daylight_through_a_10_nm_film_percent": 30, "width_of_hyperbolic_range_eV": null, "absorption_of_a_small_sphere_in_water_um2_per_um3": {"400 to 700 nm": 18, "700 to 1350 nm": 6.7}, "mean_interband_ε2_from_800_to_2500_nm": 18}, "ground_state": {"method": "r²SCAN", "program": "dft", "energy_above_hull_meV_per_atom": 0, "magnetic_order": "antiferromagnetic"}, "notes_on_the_results": {"notes": ["The free electrons' plasma energy is 4.64 eV (4.5 across c and 5.0 along c). The plasmon is given for light polarised along c, where the crystal conducts best. That polarisation's ε₁ first rises through zero at 1.05 eV, but with an ε₂ of 19 that is too damped to count as a plasmon. The lowest zero that is sharp, or has little loss, is the plasmon at 11.78 eV.", "Up to 8 eV, the mean ε₂ of the transitions between bands has local peaks of 24 at 1.4 eV and 10 at 4.8 eV. For light polarised along c, the ε₂ of the transitions between bands is already over 1 at 0.3 eV, the lowest energy that is looked at, so no onset is given. A clear window, in which it stays under 1 just above the plasmon, is looked for only where the plasmon lies under 5 eV.", "At 633 nm, by axis, ε is 2.2 + 15i across c and −0.81 + 14i along c. Depending on the polarisation, it reflects 46% across c and 50% along c, a contrast of 4 points.", "Between 0.5 and 5 eV, a small sphere of it in water absorbs with its most prominent peak at 3.64 eV, where its cross-section for each volume is 39 μm² per μm³ and ε is −0.24 + 6.0i for the polarisation that absorbs most. By 5 eV that cross-section has risen further, to 50. The sphere's plasmon needs ε₁ near −3.5 and a small ε₂.", "From 3.03 eV to 3.66 eV, ε₁ is negative for one polarisation and positive for another, and that is the widest of several such stretches. But to count as hyperbolic it has to be larger in size than ε₂ in both, and no such range is 0.05 eV wide. Within that stretch it comes nearest at 3.44 eV, where ε is 1.7 + 8.6i across c and −2.0 + 7.5i along c.", "The order of its spins splits polarisations that the structure makes alike, so its contrast between polarisations and any hyperbolic range may owe something to that order, and aren't given as values.", "The remaining notes are on the crystal's structure and ground state.", "Learned potentials relaxed some other structures of this formula and put them higher, and DFT didn't calculate them, so one may still be lower."]}, "run_times": {"this_property": ["r²SCAN single point with independent-particle optics (6 atoms, 1,944 k-points, 61 empty bands, spin-polarised): 23 min on 16 vCPUs (AMD EPYC)."]}}